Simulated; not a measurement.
{"formula": "BaSrAuAs", "space_group": "F-43m", "property": "surface energy and band edges", "of": {"face": "(1 1 0)", "termination": "BaSrAuAs, with BaSrAuAs at 2.74 Å beneath it as cut"}, "method": {"name": "r²SCAN+rVV10 on a slab, with HSE06 for the band edges that are marked so", "program": "dft", "known_error": "In our tests on ten faces, ionisation energies were on average 0.4 eV off in HSE06 and 0.8 in r²SCAN, and up to 1.1 and 1.7 too low (MgO), and seven faces' affinities 0.3 and 0.4 eV off on average, and up to 0.9 and 1.2; the surface energy is untested."}, "notes": ["The cut breaks 4.7 Ba–As (3.36 Å), 4.7 Ba–Au (3.36 Å), 4.7 Sr–As (3.36 Å) and 4.7 Sr–Au (3.36 Å) bonds per nm², for the two new faces together.", "The slab is bare and stoichiometric. A learned potential (PET-OMat) chose its cut and starting positions, from which r²SCAN+rVV10 relaxed it, with its middle held. A reconstruction may have been missed.", "The values leave out spin–orbit coupling."], "caution": "The crystal's structure or ground state is in some doubt; see the notes after the results.", "values": {"surface_energy_J_per_m2": 0.72, "ionisation_energy_eV": 3.21, "electron_affinity_eV": 2.44, "ionisation_energy_hse06_eV": 3.18, "electron_affinity_hse06_eV": 2.33, "gap_at_face_eV": 0.76, "tensile_surface_stress_averaged_over_directions_N_per_m": 0.9, "outer_atoms_move_out_from_slab_middle_A": {"Ba": 0.13, "Sr": -0.15, "Au": -0.08, "As": -0.1}}, "structure": {"cell": {"a": 7.752}, "sites": [["Ba", "4a", 0, 0, 0], ["Sr", "4b", 0.5, 0.5, 0.5], ["Au", "4c", 0.25, 0.25, 0.25], ["As", "4d", 0.75, 0.75, 0.75]], "relaxed_in": "r²SCAN+rVV10", "starting_structure": "a calculated one from the Alexandria database", "slab": {"atoms": 32, "thickness_A": 21.9, "surface_cell": {"a": 5.48, "b": 7.75, "gamma": 90.0}}}, "ground_state": {"method": "r²SCAN+rVV10", "program": "dft", "energy_above_hull_meV_per_atom": 44, "magnetic_order": "none"}, "notes_on_the_results": {"notes": ["The remaining notes are on the crystal's structure and ground state.", "At its size, the gap in r²SCAN+rVV10 is typically 20 to 40% too narrow, by our tests, and can be under half the real one."]}, "run_times": {"this_property": ["The learned potential PET-OMat, first guess at the structure, which DFT may not use (4 atoms): 11 s on 4 vCPUs (Intel Xeon).", "The learned potential PET-OMat, screening and relaxations of candidate slabs, 3 runs (at most 128 atoms): from 24 s (1 face) to 98 s (9 faces) on 16 vCPUs, summing to 2.8 min.", "r²SCAN+rVV10 relaxation in a fixed cell, 6 runs (cell with vacuum): from 22 s (32 atoms, 15 k-points, 4 steps) to 2.1 min (80 atoms, 6 k-points, 4 steps) on 16 vCPUs, summing to 5.7 min.", "r²SCAN+rVV10 single point, 15 runs: from 11 s (8 atoms, 171 k-points) to 2.0 min (40 atoms, 50 k-points, cell with vacuum) on 16 vCPUs, summing to 12 min.", "r²SCAN+rVV10 single point, 7 runs: from 10 s (4 atoms, 288 k-points) to 30 s (4 atoms, 1,500 k-points) on 4 vCPUs (AMD EPYC), summing to 2.3 min.", "r²SCAN+rVV10 single point with band energies, 3 runs (cell with vacuum): from 60 s (32 atoms, 24 k-points, bands at 22 k-points) to 4.7 min (80 atoms, 9 k-points, bands at 14 k-points) on 16 vCPUs, summing to 7.0 min.", "r²SCAN+rVV10 single point with band energies, 2 runs (4 atoms, bands at 1 k-point): 5 s (5×5×5 k-mesh) and 6 s (6×6×6 k-mesh) on 4 vCPUs (AMD EPYC).", "HSE06 single point with band energies (4 atoms, 5×5×5 k-mesh, bands at 3 k-points): 20 s on 16 vCPUs (AMD EPYC).", "HSE06 single point, 3 runs (cell with vacuum): from 41 s (24 atoms, 9 k-points) to 4.2 min (56 atoms, 4 k-points) on 16 vCPUs, summing to 7.5 min.", "Together these used 9.6 vCPU-hours.", "These runs were for 5 cuts of its faces together."]}}